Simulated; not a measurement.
{"formula": "VCoGe", "space_group": "F-43m", "property": "lattice thermal conductivity", "of": {"temperature_K": 600}, "method": {"name": "the phonons' Boltzmann equation with three-phonon, four-phonon and isotope scattering, and wave-like tunnelling between branches, on forces from r²SCAN", "program": "The DFT code, phono3py 4.13 and FourPhonon 1.3, with our own scripts for the force constants", "known_error": "In our test of r²SCAN near 300 K on 44 crystals that are bonded in three dimensions, it lay typically 13% above single crystals' measured values and 50% above polycrystals', and one in ten was off by a factor of 2."}, "notes": ["The conductivity is a mean over directions, for the perfect lattice as it is at 0 K, whether or not that survives to this temperature.", "The force constants were fitted to the forces in 78 randomly displaced supercells, with Born charges found by perturbation theory with r²SCAN.", "The strongest bonds set the cubic forces' share, which says little of a loosely held atom.", "The carriers' medians are weighted by the heat that each mode carries, and that of the free path needn't be the product of the other two. These medians follow whichever modes still carry the heat, so more scattering can raise them.", "Branches are counted from the lowest at each wavevector.", "The phonons' mesh has 4,913 wavevectors, and a listed mode's share of the heat is that of all its equivalent wavevectors together. The modes nearest Γ also stand for the longer waves that the mesh misses, so their shares, and those of the lowest frequencies, depend on the mesh.", "Tunnelling between branches is in the conductivity, and is left out of the shares of the heat and of the medians.", "The grains' walls are taken to scatter every phonon.", "The crystal is taken as perfectly ordered, and any mixing of its elements on one kind of site, as in a solid solution, would usually lower the conductivity, and greatly if their masses differ widely.", "Wavevectors q are in the reciprocal axes of the conventional cell.", "The remaining notes are on the crystal's structure and ground state.", "In an intermetallic compound, boride, carbide or silicide of a transition metal, the gap in r²SCAN can be too wide as well as too narrow."], "values": {"conductivity_W_per_m_K": 16, "isotopically_pure_conductivity_W_per_m_K": 16, "conductivity_in_100_nm_grains_W_per_m_K": 11, "frequency_below_which_heat_is_carried_in_100_nm_grains_cm-1": {"50%": 136, "90%": 258}, "percent_of_heat_by_the_lowest_three_branches_in_100_nm_grains": 79, "lattice_thermal_diffusivity_mm2_per_s": 5.3, "isochoric_heat_capacity_MJ_per_m3_K": 2.95, "heat_carriers": {"median_free_path_nm": 28, "median_speed_km_per_s": 3.5, "median_lifetime_ps": 6.4, "percent_of_heat_capacity_that_carries_half_the_heat": 2.8}, "frequency_below_which_heat_is_carried_cm-1": {"50%": 113, "90%": 246}, "percent_of_heat_by_frequency_cm-1": {"0 to 50": 19, "50 to 100": 24, "100 to 150": 26, "150 to 200": 15, "200 to 250": 8, "250 to 300": 6, "over 300": 3}, "percent_of_heat_by_branch": {"1": 22, "2": 26, "3": 36, "4": 6, "5": 3, "6": 3, "7 to 9": 3}, "modes_that_carry_the_most_heat": [{"branch": 3, "at": "q = (1/17, 1/17, 1/17)", "equivalent_wavevectors": 8, "frequency_cm-1": 41, "speed_km_per_s": 6.6, "lifetime_ps": 68, "percent_of_heat": 5.7}, {"branch": 3, "at": "q = (3/17, 1/17, 1/17)", "equivalent_wavevectors": 24, "frequency_cm-1": 78, "speed_km_per_s": 6.3, "lifetime_ps": 19, "percent_of_heat": 3.2}, {"branch": 3, "at": "q = (2/17, 2/17, 0)", "equivalent_wavevectors": 12, "frequency_cm-1": 66, "speed_km_per_s": 6.4, "lifetime_ps": 22, "percent_of_heat": 2.0}, {"branch": 3, "at": "q = (2/17, 0, 0)", "equivalent_wavevectors": 6, "frequency_cm-1": 47, "speed_km_per_s": 6.5, "lifetime_ps": 30, "percent_of_heat": 1.7}, {"branch": 2, "at": "q = (2/17, 0, 0)", "equivalent_wavevectors": 6, "frequency_cm-1": 26, "speed_km_per_s": 3.6, "lifetime_ps": 86, "percent_of_heat": 1.6}, {"branch": 1, "at": "q = (2/17, 0, 0)", "equivalent_wavevectors": 6, "frequency_cm-1": 26, "speed_km_per_s": 3.6, "lifetime_ps": 86, "percent_of_heat": 1.6}, {"branch": 2, "at": "q = (3/17, 1/17, 1/17)", "equivalent_wavevectors": 24, "frequency_cm-1": 43, "speed_km_per_s": 3.6, "lifetime_ps": 28, "percent_of_heat": 1.5}, {"branch": 2, "at": "q = (2/17, 2/17, 0)", "equivalent_wavevectors": 12, "frequency_cm-1": 38, "speed_km_per_s": 3.7, "lifetime_ps": 47, "percent_of_heat": 1.4}], "heat_capacity_weighted_anharmonic_linewidth_percent_of_frequency": 0.72, "cubic_forces_at_classical_thermal_displacements_percent_of_harmonic": 18, "four_phonon_percent_of_heat_carrying_phonons_scattering": 8, "tunnelling_percent_of_conductivity": 1}, "structure": {"cell": {"a": 5.469}, "sites": [["V", "4a", 0, 0, 0], ["Co", "4c", 0.25, 0.25, 0.25], ["Ge", "4b", 0.5, 0.5, 0.5]], "relaxed_in": "r²SCAN", "starting_structure": "a calculated one from the Open Quantum Materials Database"}, "ground_state": {"method": "r²SCAN", "program": "dft", "energy_above_hull_meV_per_atom": 0, "magnetic_order": "none"}, "notes_on_the_results": {"notes": ["The conductivity would be 11% higher without four-phonon scattering, and 3% lower in the relaxation-time approximation.", "Our own correction for the longest sound waves, which phono3py's mesh samples poorly, gives 7% of the conductivity.", "By the fitted force constants, the lowest optical mode at Γ is 257 cm⁻¹, with 49% of its kinetic energy on Ge and 49% on V; and the lowest mode of the waves that double the cell, at X, is 148 cm⁻¹, moving the atoms mostly across the wavevector, with 61% of its kinetic energy on Ge, 24% on Co and 14% on V. A mode can be low because its atoms are heavy, so these shares needn't show which atom is held most loosely.", "A separate calculation of its harmonic spectrum, by frozen waves, found no imaginary mode at its own wavevectors."]}, "run_times": {"this_property": ["Drawing of randomly displaced supercells: 1 s on 4 vCPUs (Intel Xeon).", "r²SCAN single point, 76 runs: from 16 s (18 atoms, 3×3×3 k-mesh) to 39 s (24 atoms, 30 k-points) on 4 vCPUs (AMD EPYC), summing to 35 min.", "r²SCAN single point, 6 runs (30 atoms): from 12 s (30 k-points) to 18 s (40 k-points) on 16 vCPUs (AMD EPYC), summing to 91 s.", "r²SCAN DFPT permittivity and Born charges with their ground state (3 atoms, 7×7×7 k-mesh, further k-points of its own for the field's response): 17 s on 4 vCPUs (AMD EPYC).", "phono3py and FourPhonon, phonon Boltzmann transport with three-phonon scattering and randomly sampled four-phonon processes, after a fit of force constants to given forces (3 atoms, 4,913 three-phonon q-points): 86 s on 16 vCPUs (AMD EPYC).", "Together these used 3.1 vCPU-hours."]}}